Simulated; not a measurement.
{"formula": "ZrSe2", "space_group": "P-3m1", "property": "self-trapping of a carrier as a small polaron", "of": {"carrier": "electron"}, "method": {"name": "r²SCAN+rVV10 supercell at one k-point, searched from several distortions in PBEsol, with the carrier's self-interaction avoided by taking its energy from an orbital of the distorted, neutral cell and its forces from a run with a twentieth of it", "program": "VASP 6.6.1, with our DFT code for the permittivities", "known_error": "In 34 cases in oxides and halides, of which only three were free holes, it agreed with measurement on whether a carrier traps itself."}, "notes": ["A starting distortion around a single atom was calculated for Zr, and for no other element."], "caution": "The crystal's structure or ground state is in some doubt; see the notes after the results.", "structure": {"cell": {"a": 3.788, "c": 6.183}, "sites": [["Zr", "1a", 0, 0, 0], ["Se", "2d", "1/3", "2/3", 0.2537]], "relaxed_in": "r²SCAN+rVV10", "starting_structure": "a calculated one from the Materials Project"}, "values": {"trapping_energy_eV": 0.0}, "ground_state": {"method": "r²SCAN+rVV10", "program": "our DFT code", "energy_above_hull_meV_per_atom": 0, "magnetic_order": "none"}, "notes_on_the_results": {"notes": ["The supercell has 54 atoms, and its images lie 11.4 Å apart. In that cell, at one mean-value k-point, away from Γ, VASP relaxed two starting distortions with PBEsol, in which none bound the electron, and then the likeliest of them with r²SCAN+rVV10. In r²SCAN+rVV10, at that k-point, the undistorted cell's lowest empty orbital is 82% on Zr and 18% on Se, counting only what lies within spheres about the atoms, which would miss much of it if it is s-like.", "No self-trapped electron was found. From the likeliest starting structure it spread too far to count as localised in both functionals, even when the forces that it exerts on the atoms were artificially increased. So the trapping energy is given as 0. A large polaron, wider than the cell, isn't ruled out.", "The remaining notes are on the crystal's structure and ground state.", "At its size, the gap in r²SCAN+rVV10 is typically 20 to 40% too narrow, by our tests, and can be under half the real one."]}, "run_times": {"this_property": ["Our DFT code, r²SCAN single point, 2 runs (3 atoms): 5 s (144 k-points) and 7 s (576 k-points) on 4 vCPUs (Intel Xeon).", "Our DFT code, r²SCAN single point with band energies, 3 runs (3 atoms, 320 k-points): from 4 s (bands at 12 k-points) to 9 s (bands at 33 k-points) on 4 vCPUs (Intel Xeon), summing to 21 s.", "Our DFT code, r²SCAN DFPT Γ-point phonons, permittivity and Born charges with their ground state (3 atoms, 320 k-points, 1,352-point k-mesh for the density and further k-points of its own for the field's response): 45 s on 4 vCPUs (AMD EPYC)."]}}